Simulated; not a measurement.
{"formula": "Rb4CeAc3S8", "space_group": "R-3m", "property": "band gap", "method": {"name": "HSE06, without phonons or spin–orbit coupling", "program": "dft", "known_error": "We have no test on such magnets, and in our tests on 44 magnetic insulators of 3d metals HSE06 missed the measured gap by 0.7 eV on average."}, "notes": ["Whether the gap is direct is left open, since the calculated cell is nearly 4 copies of a smaller one, whose bands it folds together.", "Spin–orbit coupling, which is left out, splits a partly filled f shell, and may change this gap markedly.", "The remaining notes are on the crystal's structure and ground state.", "r²SCAN leaves the 4f electron of trivalent Ce at the Fermi level, which can make an insulator a metal. A partly filled 4f shell has several states in r²SCAN, and a calculation can end in one that is up to 0.1 eV per atom above the lowest.", "r²SCAN+rVV10 can choose the wrong magnetic order, or give one to a crystal that really has none."], "caution": "The crystal's structure or ground state is in some doubt; see the notes after the results.", "values": {"band_gap_eV": 3.32, "gap_type": null, "least_direct_gap_eV": null, "band_gap_with_spin_orbit_eV": null}, "structure": {"cell": {"a": 8.777, "c": 22.855}, "sites": [["Rb", "3a", 0, 0, 0], ["Rb", "9e", 0.5, 0, 0], ["Ce", "3b", 0, 0, 0.5], ["Ac", "9d", 0.5, 0, 0.5], ["S", "6c", 0, 0, 0.2362], ["S", "18h", 0.1622, 0.8378, 0.5679]], "relaxed_in": "r²SCAN+rVV10", "starting_structure": "a calculated one from the Alexandria database"}, "ground_state": {"method": "r²SCAN+rVV10", "program": "dft", "energy_above_hull_meV_per_atom": 5, "band_gap_eV": 1.06, "band_gap_with_spin_orbit_eV": 1.01, "magnetic_order": "ferromagnetic", "kind_of_order_is_decided_in_this_method": false}, "notes_on_the_results": {"notes": ["HSE06 with spin–orbit coupling isn't set up here for magnets. The change that the coupling makes in r²SCAN+rVV10 would leave a gap of 3.27 eV, but what it does to this partly filled shell there needn't hold in HSE06.", "The remaining notes are on the crystal's structure and ground state.", "The magnetic order is undecided, since the lowest states are too close to rank with confidence. The spins lie 8.8 Å or more apart and hardly couple, so they would be paramagnetic at all but the lowest temperatures."]}, "run_times": {"this_property": ["HSE06 single point (16 atoms, 2×2×2 k-mesh, spin-polarised): 53 s on 16 vCPUs (AMD EPYC)."]}}